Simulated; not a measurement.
{"formula": "RbCrF3", "space_group": "I4/mcm", "property": "Bader charges", "method": {"name": "r²SCAN+U (U = 1 eV on Cr), with Bader's analysis of the density", "program": "our DFT code", "known_error": "In our tests on over 100 crystals, our DFT code's and VASP's mean charges of an element differed by 0.01 e in the median, and by about 0.3 e at most, in perchlorates, where our DFT code's match a calculation with all the electrons."}, "notes": ["A Bader charge is not an oxidation state: in a salt it's usually smaller, and in an alloy it also counts how the atoms share the space.", "Our own script averages the atoms' charges, and gives any maximum of the density on a bond between two like atoms of a non-metal or metalloid to those atoms.", "The remaining notes are on the crystal's structure and ground state.", "In our tests on five chlorides and bromides, the gap in r²SCAN with a U was up to 1.5 eV too narrow. We have tested no fluoride, whose gap may be several eV too narrow.", "r²SCAN+U can choose the wrong magnetic order, or give one to a crystal that really has none."], "caution": "The crystal's structure or ground state is in some doubt; see the notes after the results.", "values": {"mean_charges_e": {"Rb": 0.9, "Cr": 1.59, "F": -0.83}, "mean_basin_volumes_Å3": {"Rb": 23.4, "Cr": 10.3, "F": 14.3}}, "structure": {"cell": {"a": 6.172, "c": 8.06}, "sites": [["Rb", "4a", 0, 0, 0.25], ["Cr", "4d", 0, 0.5, 0], ["F", "4b", 0, 0.5, 0.25], ["F", "8h", 0.2258, 0.7258, 0]], "relaxed_in": "r²SCAN+U (U = 1 eV on Cr)", "starting_structure": "a calculated one from the Alexandria database"}, "ground_state": {"method": "r²SCAN+U", "program": "our DFT code", "energy_above_hull_meV_per_atom": 34, "magnetic_order": "antiferromagnetic"}, "notes_on_the_results": {"notes": ["The remaining notes are on the crystal's structure and ground state.", "The lowest calculated mixture of competing phases rests on the fitted energy of Cr, with which that metal's compounds are usually off by 0.1 eV for each of its atoms, and seldom by over 0.3. Alloys and other metal-rich compounds of Cr are left out in r²SCAN+U, and one of them might lower the mixture."]}, "run_times": {"this_property": ["Our DFT code, r²SCAN+U single point with Bader charges (20 atoms, 144 k-points, spin-polarised): 17 s on 16 vCPUs (Intel Xeon)."]}}